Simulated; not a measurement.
{"formula": "Sr6HoSc(BO3)6", "space_group": "R-3", "property": "elastic stiffness", "method": {"name": "r²SCAN, from the stresses under strains of about 1% with the atoms relaxed, at 0 K", "program": "our DFT code", "known_error": "In our tests of r²SCAN on semiconductors and insulators without moments, the bulk modulus was typically 6% from the measured one (167 crystals), and the shear modulus 4%, mostly too high (57)."}, "notes": ["The constants are the independent ones, in Voigt's notation, with x along a and y in the plane of a and b.", "The first three moduli are a polycrystal's, as Hill's means of Reuss's and Voigt's bounds, and they give the sound speeds and the Debye temperature. The hydrostatic bulk modulus is a single crystal's, in the limit of zero pressure. The minimum conductivity is Cahill's estimate of what vibrations alone would carry in the same solid fully disordered, at high temperature, and isn't the crystal's.", "An elastically stable crystal can still have unstable vibrations.", "With 4f held in the core, any softening from those electrons' order or their response to a strain is left out. In our tests on 19 such crystals of trivalent lanthanides, eight of them elements, the bulk modulus was typically 4% from the measured one.", "The remaining notes are on the crystal's structure and ground state.", "Ho is calculated as trivalent, with its 4f electrons held in the core, so their moment and levels are left out. Its PAW file is pslibrary's, regenerated with an added f projector that was set by agreement with VASP.", "The gap in r²SCAN is usually too narrow, but the 4f levels that are left out, above all Pr's and Tb's, can really lie inside a wide gap, and make the real one narrower still."], "structure": {"cell": {"a": 12.239, "c": 9.258}, "sites": [["Sr", "18f", 0.0425, 0.4698, 0.3092], ["Ho", "3a", 0, 0, 0], ["Sc", "3b", 0, 0, 0.5], ["B", "18f", 0.0574, 0.1965, 0.2379], ["O", "18f", 0.003, 0.2631, 0.1893], ["O", "18f", 0.0375, 0.8744, 0.1462], ["O", "18f", 0.0499, 0.164, 0.3825]], "relaxed_in": "r²SCAN", "starting_structure": "a calculated one from the Open Quantum Materials Database"}, "values": {"bulk_modulus_GPa": 79.9, "shear_modulus_GPa": 46.5, "young_modulus_GPa": 117, "poisson_ratio": 0.26, "elastically_stable": true, "elastic_constants_GPa": {"C11": 130, "C12": 45.3, "C13": 49.2, "C33": 180, "C44": 48.4, "C14": -3.0, "C15": 8.3}, "density_g_per_cm3": 4.51, "hydrostatic_bulk_modulus_GPa": 78.9, "bulk_modulus_bounds_GPa": [78.9, 80.8], "shear_modulus_bounds_GPa": [45.4, 47.6], "universal_anisotropy_index": 0.26, "bulk_over_shear_modulus": 1.72, "young_moduli_along_x_y_z_GPa": [105, 105, 152], "linear_compressibilities_along_x_y_z_per_TPa": [4.9, 4.9, 2.88], "longitudinal_sound_speed_km_per_s": 5.61, "transverse_sound_speed_km_per_s": 3.21, "mean_sound_speed_km_per_s": 3.57, "debye_temperature_K": 457, "minimum_lattice_thermal_conductivity_W_per_m_K": 1.2}, "ground_state": {"method": "r²SCAN", "program": "our DFT code", "energy_above_hull_meV_per_atom": 0, "magnetic_order_without_4f_moments": "none"}, "run_times": {"this_property": ["Our DFT code, r²SCAN relaxation in a fixed cell for the elastic constants, 5 runs (32 atoms, 54 k-points): from 15 s (3 steps) to 38 s (5 steps) on 16 vCPUs (AMD EPYC), summing to 2.4 min."]}}